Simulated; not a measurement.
{"material": "amorphous B₅₇Mg₃₁Si₁₂ oxide", "family": "silicate glasses and oxynitrides", "design": {"base": "B", "second": "Si", "second_percent": 12, "third": "Mg", "third_percent": 31, "fourth": null, "fourth_percent": 0, "nitrogen": 0}, "nominal_atomic_percent": {"B": 23.7, "Mg": 12.89, "O": 58.42, "Si": 4.99}, "method": "One cell of this glass, which learned potentials quenched from the melt and DFT then relaxed. One cell's values scatter about the glass's. Springs kept the hot anions from pairing. So fast a quench leaves more disorder than a real glass has, and the composition may really crystallise or unmix. VASP then calculated the cells in r²SCAN+rVV10 at one k-point, without spin. A learned potential proposes how the ions follow a strain or a field, and directions in which it slides are pinned. That can leave one cell's modulus a fifth too high. The moduli are Voigt's averages, an upper bound. Neighbours are counted within 1.32 times the cation's usual distance to its three nearest anions, and their means are over the cations. The mean bond length averages each kind of bond's median. The formation energy is from the elements' crystals and molecules, with no correction. The electrons' responses are plain r²SCAN's. The spectrum is of independent electrons on a finer mesh, with the empty bands raised by HSE06's shift. Tauc's line is fitted where α is 30,000 to 200,000 per cm, and no gap is given where it ends well below the cells' lowest transitions. The index is at 633 nm, from ε∞ in a finite field, with that spectrum's dispersion.", "check_against_measurements": {"summary": "Against measurements on dense films and bulk glasses of oxides and oxynitrides, this method's mean error, and its root-mean-square error in a change, were: density 1% low and 5% (45 cases); Young's modulus 18% low and 21% (29 cases); index 1% high and 3% (34 cases); dielectric constant κ 3% low and 37% (76 cases); Tauc gap 13% low and 23% (31 cases, and 1 with no value). Over amorphous materials of all sorts, they were 1% high and 2% for 50 bond lengths, and 1% high and 13% for 53 coordination numbers. No formation energy or thermal conductivity was compared.", "properties": {"density": {"bar": "met", "least_change_taken_as_resolved": "12%"}, "Young's modulus": {"bar": "missed, with an error in a change of 21% (23% among films), against a bar of 11% and 64% for predicting no change", "least_change_taken_as_resolved": "26%"}, "refractive index": {"bar": "missed, with an error in a change of 4.1% among films, against a bar of 3.5% and 19% for predicting no change", "least_change_taken_as_resolved": "7%"}, "dielectric constant κ": {"bar": "missed, with an error in a change of 37% (45% among films), against a bar of 15% and 90% for predicting no change", "least_change_taken_as_resolved": "57%"}, "Tauc gap": {"bar": "missed, with an error in a change of 23%, against a bar of 9% and 39% for predicting no change", "least_change_taken_as_resolved": "26%"}, "mean bond length": {"bar": "missed, with an error in a change of 2.7% among films, against a bar of 2% and 22% for predicting no change", "least_change_taken_as_resolved": "4%"}, "mean coordination number": {"bar": "missed, with an error in a change of 13% (15% among films), against a bar of 10% and 69% for predicting no change", "least_change_taken_as_resolved": "17%"}}}, "atoms_in_the_cell": {"B": 24, "Mg": 13, "O": 59, "Si": 5}, "density_g_per_cm3": 2.378, "youngs_modulus_gpa": 63.297, "mean_coordination": 3.714, "mean_bond_length_angstrom": 1.672, "formation_energy_ev_per_atom": -2.71, "static_dielectric_constant": 5.283, "refractive_index": 1.548, "tauc_gap_ev": 6.519, "bulk_modulus_gpa": 46.619, "shear_modulus_gpa": 24.848, "electronic_dielectric_constant": 2.365, "hse06_gap_between_levels_at_gamma_ev": 5.925, "failures": [], "structure_from_the_learned_potential": {"cubic_cell_side_angstrom": 10.525, "positions_angstrom": {"B": [[5.355, 1.781, 9.908], [6.766, 0.693, 2.49], [6.787, 3.774, 5.394], [2.07, 1.576, 6.956], [0.363, 8.339, 5.648], [4.836, 10.232, 8.722], [2.736, 8.682, 5.357], [0.705, 2.183, 1.874], [1.437, 7.459, 9.91], [1.966, 7.491, 7.426], [8.028, 3.707, 3.234], [5.673, 7.874, 9.044], [6.772, 6.375, 4.842], [5.012, 1.815, 3.643], [0.702, 3.759, 5.231], [10.154, 5.184, 3.568], [7.491, 4.749, 1.245], [9.438, 4.578, 9.368], [6.416, 0.031, 4.724], [0.166, 0.788, 10.469], [8.966, 9.695, 9.377], [0.995, 3.886, 0.059], [3.095, 5.707, 6.226], [5.685, 7.7, 0.871]], "Mg": [[8.344, 1.991, 0.259], [2.383, 4.068, 7.74], [5.752, 5.5, 7.267], [9.662, 7.366, 8.285], [4.413, 1.559, 6.341], [2.886, 4.264, 3.923], [5.115, 8.644, 6.294], [7.354, 2.924, 8.161], [4.118, 7.074, 3.679], [8.435, 10.217, 6.537], [10.052, 6.435, 0.899], [2.776, 1.857, 9.68], [1.152, 0.452, 4.479]], "O": [[7.551, 0.347, 1.387], [6.969, 5.182, 5.592], [8.873, 9.197, 8.132], [1.898, 3.625, 5.772], [10.225, 1.568, 1.04], [3.957, 5.372, 10.292], [7.74, 6.851, 3.996], [6.746, 9.738, 5.717], [1.786, 3.585, 9.564], [0.098, 7.625, 9.977], [8.258, 5.795, 1.142], [1.211, 3.373, 1.344], [10.469, 4.784, 10.414], [2.025, 6.074, 7.1], [0.735, 4.628, 4.097], [5.685, 1.495, 2.435], [4.6, 2.883, 10.311], [9.541, 0.371, 9.743], [2.94, 8.265, 6.651], [5.196, 9.11, 9.404], [1.987, 6.923, 0.571], [6.662, 1.772, 9.675], [3.08, 2.16, 7.719], [3.257, 5.523, 2.442], [2.182, 7.711, 8.818], [3.085, 6.022, 4.932], [5.771, 7.419, 7.79], [4.483, 7.412, 1.478], [0.542, 7.917, 6.92], [3.767, 8.868, 4.549], [6.034, 7.163, 10.182], [8.988, 8.67, 2.415], [6.109, 4.458, 8.837], [4.163, 2.765, 3.901], [7.213, 0.06, 3.605], [0.775, 1.744, 7.441], [6.27, 3.07, 6.393], [5.634, 7.021, 5.007], [5.331, 0.894, 4.712], [4.82, 10.395, 7.41], [8.367, 8.943, 10.379], [6.494, 8.487, 1.641], [6.153, 4.676, 0.979], [2.45, 0.886, 5.861], [7.935, 3.463, 1.872], [1.42, 0.602, 10.2], [9.647, 8.217, 5.043], [4.491, 0.739, 9.629], [8.548, 1.607, 7.222], [9.223, 5.528, 8.466], [1.073, 1.685, 3.029], [7.127, 3.243, 4.144], [8.991, 4.549, 3.654], [10.203, 6.495, 3.057], [10.009, 0.459, 5.524], [3.995, 4.912, 6.857], [8.793, 3.401, 9.472], [1.395, 8.868, 4.889], [10.064, 3.169, 5.626]], "Si": [[5.27, 4.407, 10.182], [9.964, 1.768, 6.495], [7.884, 9.238, 1.343], [9.092, 7.604, 3.638], [3.39, 6.215, 1.029]]}}, "structure_relaxed_by_dft": {"cubic_cell_side_angstrom": 10.504, "positions_angstrom": {"B": [[5.336, 1.762, 9.909], [6.76, 0.716, 2.474], [6.763, 3.744, 5.381], [2.072, 1.57, 6.943], [0.368, 8.334, 5.646], [4.836, 10.206, 8.702], [2.741, 8.684, 5.345], [0.687, 2.206, 1.882], [1.434, 7.472, 9.894], [1.984, 7.495, 7.431], [8.021, 3.676, 3.214], [5.693, 7.845, 9.022], [6.751, 6.353, 4.817], [4.993, 1.822, 3.623], [0.708, 3.747, 5.238], [10.147, 5.161, 3.556], [7.477, 4.737, 1.242], [9.402, 4.577, 9.325], [6.404, 0.04, 4.705], [0.172, 0.775, 10.458], [8.946, 9.668, 9.352], [0.974, 3.893, 0.054], [3.091, 5.709, 6.224], [5.669, 7.685, 0.873]], "Mg": [[8.336, 1.982, 0.252], [2.399, 4.072, 7.75], [5.751, 5.477, 7.266], [9.632, 7.353, 8.244], [4.416, 1.571, 6.329], [2.879, 4.268, 3.933], [5.112, 8.623, 6.275], [7.333, 2.895, 8.144], [4.097, 7.074, 3.663], [8.419, 10.184, 6.504], [10.028, 6.447, 0.887], [2.767, 1.837, 9.669], [1.165, 0.448, 4.458]], "O": [[7.545, 0.356, 1.375], [6.925, 5.156, 5.576], [8.843, 9.177, 8.102], [1.903, 3.621, 5.789], [10.205, 1.575, 1.035], [3.928, 5.354, 10.276], [7.746, 6.808, 3.993], [6.731, 9.707, 5.686], [1.772, 3.56, 9.549], [0.09, 7.63, 9.935], [8.248, 5.781, 1.154], [1.174, 3.401, 1.351], [10.442, 4.804, 10.363], [2.038, 6.071, 7.128], [0.749, 4.615, 4.098], [5.661, 1.498, 2.411], [4.578, 2.864, 10.321], [9.53, 0.361, 9.727], [2.953, 8.256, 6.638], [5.217, 9.087, 9.381], [1.961, 6.915, 0.58], [6.644, 1.755, 9.669], [3.082, 2.158, 7.713], [3.244, 5.51, 2.446], [2.205, 7.737, 8.819], [3.063, 6.035, 4.931], [5.796, 7.393, 7.763], [4.461, 7.397, 1.47], [0.555, 7.912, 6.92], [3.77, 8.87, 4.532], [6.025, 7.134, 10.167], [8.97, 8.649, 2.411], [6.082, 4.421, 8.832], [4.158, 2.787, 3.885], [7.224, 0.109, 3.601], [0.772, 1.723, 7.432], [6.248, 3.037, 6.386], [5.621, 7.019, 4.965], [5.307, 0.893, 4.69], [4.821, 10.379, 7.39], [8.347, 8.92, 10.357], [6.472, 8.482, 1.641], [6.131, 4.669, 0.995], [2.457, 0.883, 5.845], [7.92, 3.432, 1.849], [1.434, 0.574, 10.213], [9.631, 8.189, 5.043], [4.469, 0.722, 9.618], [8.522, 1.587, 7.205], [9.169, 5.526, 8.42], [1.05, 1.711, 3.042], [7.116, 3.223, 4.132], [8.995, 4.504, 3.623], [10.19, 6.477, 3.046], [10.001, 0.448, 5.505], [3.999, 4.905, 6.838], [8.772, 3.39, 9.447], [1.396, 8.87, 4.884], [10.042, 3.162, 5.63]], "Si": [[5.243, 4.388, 10.181], [9.941, 1.753, 6.486], [7.867, 9.224, 1.34], [9.08, 7.584, 3.632], [3.363, 6.204, 1.032]]}}, "run_times": ["melt and quench on the learned potential PET-MAD-S 1.6 (with VASP's single points, to correct its pressure), 6 runs (101 atoms): 6,471 to 6,590 s each on 4 vCPUs (AMD EPYC).", "r²SCAN+rVV10 relaxation in VASP, 6 runs (101 atoms): 220 to 513 s each on 16 vCPUs (AMD EPYC).", "r²SCAN response to a field in VASP, 4 runs (101 atoms): 491 to 768 s each on 16 vCPUs (AMD EPYC, Intel Xeon).", "r²SCAN+rVV10 force constants in VASP, 4 runs (101 atoms): 396 to 487 s each on 16 vCPUs (AMD EPYC, Intel Xeon).", "r²SCAN+rVV10 elastic constants in VASP, 6 runs (101 atoms): 554 to 1,232 s each on 16 vCPUs (AMD EPYC, Intel Xeon).", "HSE06 levels in VASP, 4 runs (101 atoms): 80 to 148 s each on 16 vCPUs (AMD EPYC).", "r²SCAN optical spectrum in VASP, 4 runs (101 atoms): 340 to 632 s each on 16 vCPUs (AMD EPYC, Intel Xeon)."]}